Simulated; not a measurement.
{"material": "amorphous SiO₂/largely crystalline HfO₂ with an oxide layer of 75% Mg and 25% Ta", "family": "dipole layers between amorphous silica and largely crystalline hafnia", "design": {"dopant": "Mg", "codopant": "Ta", "share": 25}, "added_cations_1e14_per_cm2": {"Mg": 5.44, "Ta": 1.81}, "method": "Learned potentials made this structure. NEP89 quenched the two films, and PET-MAD relaxed them, and then, with every mass set to 25 u, melted the middle of the stack at 5000 K, held it at 3200 K for 4.5 ps, cooled it to 1400 K in 9 ps and then to 100 K, and relaxed it. r²SCAN at 500 eV (PAW, Γ point, dipole correction) then relaxed it for up to 12 steps, towards 0.12 eV/Å. Atoms tagged 0 stayed where the potentials put them, and those tagged 2 moved as one body. The undoped stacks' and crystalline oxides' values were calculated beforehand in the DFT code, with the same PAW files. A threshold shift is the vacuum step of a blank, which is the same stack with a layer of HfO₂, less this stack's.", "check_against_measurements": "This method missed its check: for six elements, differences between mean shifts were 0.32 V off, where 0.25 was allowed and predicting no change gives 0.44. That supports a large change's direction, and not its size. The other quantities are unchecked.", "limits": "There is no silicon channel, gate metal or fixed charge, and the layer was put at the interface by hand. The potentials have no explicit long-range electrostatics. PET-MAD's energies favour large dipoles more than r²SCAN's do, so it probably exaggerates differences between layers. The slab's free faces can set its gap. The melt's height is fixed by an assumed volume for each oxide, which the added thickness mostly repeats.", "note": "This is one small glass. Its step scatters from glass to glass by 0.6 to 1.2 V, depending on the layer, so only the mean of many is a prediction. A state's shares are as the DFT code divides it among the atoms, and another division would give other shares.", "zero_of_the_shifts": "The blank only adds HfO₂ to HfO₂, which should shift nothing, yet its vacuum step lies 0.26 ± 0.05 V from that of the stack with no layer, for an unknown cause. So the zero of these shifts is unsure by about that much, and those from the blank were mostly more negative than the measured ones.", "threshold_shift_of_all_cells_V": {"mean": -0.267, "standard_error": 0.081, "cells": 128, "mean_from_the_stack_with_no_layer": -0.003}, "r2SCAN": {"vacuum_step_hafnia_less_silica_eV": 0.088, "slab_gap_eV": 3.958, "highest_filled_state_shares": {"Si": 0.0, "O": 0.95, "Hf": 0.05, "Mg": 0.0, "Ta": 0.0}, "lowest_empty_state_shares": {"Si": 0.04, "O": 0.47, "Hf": 0.21, "Mg": 0.03, "Ta": 0.25}, "threshold_shift_V": -1.616, "largest_force_left_eV_per_angstrom": 0.119, "dopants": {"Mg": {"effective_coordination_number": 4.36, "oxygen_bond_angstrom": 2.003, "share_of_its_oxygens_on_Si": 0.58, "share_of_its_oxygens_on_Hf": 0.58}, "Ta": {"effective_coordination_number": 4.19, "oxygen_bond_angstrom": 1.874, "share_of_its_oxygens_on_Si": 0.22, "share_of_its_oxygens_on_Hf": 0.89}}, "Si_O_Si_bridges": 41, "oxygens_on_one_Si": 15, "O_O_bonds": 0}, "structure_from_the_learned_potentials": {"cell_angstrom": [10.5, 10.5, 28.0], "elements": "Si O O O O O O O O O Si O Si O O Si Si Si O O O O Si O O O O O Si O O Si O O O Si Si O O O O O O O O Si O Si O O Si Si Si O Si Si Si Si O O Si O O Si O O O Si O O Si O O O Hf Hf Hf O O Hf Hf O O O O Hf O O O Hf O O Hf O O O Hf O O Hf Hf Hf O Hf O O O O Hf O Hf O O O Hf Hf O O O O Hf O Hf O Hf O O O O Hf O O O O O O O Hf O O O O Hf Hf O O Mg O Ta O Mg O O O O Ta O Mg O Mg O Mg Mg", "tags": "1011111110001011000010010010010011111100010010001011111110001100110001112112111111112222111212121212212112212222211121222121221212221121112112221111111111111111111", "positions_angstrom": [[7.48, 5.093, 10.573], [1.604, 3.578, 8.41], [9.06, 1.584, 9.428], [2.709, 2.536, 10.563], [7.652, 9.226, 12.213], [8.087, 9.637, 9.576], [6.683, 0.876, 11.017], [6.076, 4.649, 9.852], [5.618, 9.032, 10.428], [5.848, 6.997, 8.773], [1.526, 3.075, 6.877], [8.261, 9.441, 5.146], [9.261, 2.411, 10.806], [1.726, 1.472, 6.812], [10.17, 6.664, 12.163], [0.712, 7.802, 11.603], [8.939, 3.014, 5.792], [4.393, 4.19, 6.819], [9.164, 0.213, 7.269], [5.529, 4.785, 5.761], [1.488, 0.181, 9.995], [5.599, 0.946, 5.974], [9.341, 0.075, 5.651], [0.481, 9.133, 12.382], [7.541, 5.536, 7.33], [2.897, 3.779, 6.213], [4.009, 0.422, 10.554], [0.413, 10.182, 5.389], [8.28, 0.438, 8.589], [8.019, 7.127, 14.036], [4.138, 5.215, 8.052], [7.196, 8.347, 5.778], [0.233, 3.039, 10.692], [5.624, 7.593, 13.303], [0.697, 8.096, 9.962], [2.717, 10.48, 13.869], [1.624, 9.219, 9.252], [6.582, 3.159, 13.449], [1.435, 9.415, 7.629], [3.192, 10.084, 5.741], [8.231, 4.339, 5.089], [1.357, 10.238, 14.772], [5.116, 2.912, 7.515], [6.744, 0.899, 8.304], [8.144, 6.304, 9.642], [7.1, 5.345, 5.771], [7.702, 2.66, 6.816], [7.386, 6.855, 8.274], [3.169, 8.704, 9.629], [7.171, 6.848, 5.09], [1.572, 3.535, 10.011], [5.0, 5.736, 9.322], [2.552, 0.988, 10.951], [8.305, 3.742, 10.82], [4.43, 9.75, 9.533], [6.702, 6.356, 13.435], [7.061, 9.866, 10.844], [1.708, 10.411, 6.373], [7.702, 8.119, 7.307], [9.097, 1.572, 5.0], [5.352, 0.622, 15.361], [3.14, 2.356, 18.233], [4.488, 10.1, 7.97], [6.295, 1.896, 7.113], [2.256, 7.155, 11.94], [2.206, 0.838, 12.536], [5.653, 8.899, 5.796], [4.717, 10.113, 6.361], [10.487, 3.394, 6.303], [1.913, 4.993, 10.58], [2.92, 5.683, 11.611], [4.185, 6.252, 10.657], [4.686, 6.059, 23.0], [1.216, 6.095, 19.36], [5.114, 6.118, 17.276], [6.125, 9.562, 21.473], [7.387, 3.604, 15.157], [3.456, 9.973, 18.768], [5.495, 9.352, 15.604], [5.099, 9.314, 17.833], [0.134, 6.649, 17.726], [1.407, 8.173, 17.256], [6.203, 2.82, 19.12], [6.412, 6.0, 19.259], [2.245, 6.061, 22.948], [0.875, 2.561, 21.468], [9.937, 9.561, 22.999], [5.01, 0.812, 21.182], [1.148, 5.409, 14.082], [2.422, 4.768, 15.458], [9.109, 9.711, 14.8], [10.259, 7.811, 21.185], [4.956, 2.78, 17.449], [5.011, 7.81, 21.186], [3.762, 6.366, 15.723], [10.261, 4.312, 21.184], [7.327, 9.116, 14.151], [2.245, 2.561, 22.941], [4.876, 0.687, 17.019], [8.791, 4.309, 22.576], [6.128, 2.561, 21.478], [7.598, 4.302, 18.845], [9.937, 6.06, 22.999], [7.717, 7.72, 18.813], [6.146, 2.097, 15.819], [5.01, 4.31, 21.185], [2.286, 0.808, 20.986], [6.174, 5.344, 14.566], [0.876, 6.062, 21.473], [2.245, 9.564, 22.946], [3.538, 4.308, 22.574], [7.496, 2.563, 22.955], [7.538, 4.306, 20.992], [6.538, 4.412, 17.023], [2.212, 4.199, 18.885], [0.084, 9.305, 16.252], [7.538, 0.816, 20.993], [0.958, 2.624, 19.329], [7.537, 7.81, 20.992], [4.686, 9.56, 22.997], [3.539, 0.809, 22.571], [9.118, 3.393, 17.752], [6.125, 6.059, 21.475], [1.387, 5.087, 17.155], [3.54, 7.809, 22.575], [7.495, 9.564, 22.946], [6.456, 9.352, 19.248], [2.288, 4.312, 20.987], [0.973, 9.596, 19.45], [8.79, 7.81, 22.575], [9.939, 2.559, 22.997], [10.259, 0.81, 21.181], [10.257, 7.186, 15.601], [8.997, 4.69, 14.498], [4.686, 2.558, 23.0], [4.106, 7.562, 18.169], [0.338, 0.644, 17.261], [1.926, 0.74, 18.924], [7.496, 6.062, 22.948], [6.432, 0.41, 14.055], [8.916, 5.99, 18.61], [2.288, 7.81, 20.991], [0.875, 9.561, 21.472], [8.791, 0.81, 22.576], [4.053, 4.672, 18.206], [9.318, 8.434, 17.734], [4.264, 7.962, 14.725], [7.072, 5.742, 12.002], [9.956, 6.178, 14.025], [1.105, 3.062, 15.735], [10.233, 0.134, 13.225], [4.013, 3.608, 15.594], [8.912, 2.101, 15.314], [9.173, 1.549, 12.183], [6.531, 7.621, 17.198], [10.178, 2.345, 16.605], [3.434, 9.109, 13.4], [4.221, 8.144, 11.814], [3.878, 0.864, 14.617], [4.852, 3.932, 13.802], [3.511, 4.905, 12.864], [2.442, 8.209, 19.037], [7.201, 1.578, 12.663]]}, "structure_after_r2SCAN": {"cell_angstrom": [10.5, 10.5, 28.0], "elements": "Si O O O O O O O O O Si O Si O O Si Si Si O O O O Si O O O O O Si O O Si O O O Si Si O O O O O O O O Si O Si O O Si Si Si O Si Si Si Si O O Si O O Si O O O Si O O Si O O O Hf Hf Hf O O Hf Hf O O O O Hf O O O Hf O O Hf O O O Hf O O Hf Hf Hf O Hf O O O O Hf O Hf O O O Hf Hf O O O O Hf O Hf O Hf O O O O Hf O O O O O O O Hf O O O O Hf Hf O O Mg O Ta O Mg O O O O Ta O Mg O Mg O Mg Mg", "tags": "1011111110001011000010010010010011111100010010001011111110001100110001112112111111112222111212121212212112212222211121222121221212221121112112221111111111111111111", "positions_angstrom": [[7.498, 5.149, 10.547], [1.604, 3.578, 8.41], [9.062, 1.637, 9.357], [2.803, 2.718, 10.494], [7.626, 9.335, 12.22], [8.107, 9.662, 9.592], [6.693, 0.959, 10.942], [6.088, 4.67, 9.849], [5.625, 9.11, 10.409], [5.848, 6.997, 8.773], [1.526, 3.075, 6.877], [8.261, 9.441, 5.146], [9.284, 2.463, 10.731], [1.726, 1.472, 6.812], [10.051, 6.814, 11.953], [0.654, 7.93, 11.526], [8.939, 3.014, 5.792], [4.393, 4.19, 6.819], [9.164, 0.213, 7.269], [5.529, 4.785, 5.761], [1.546, 0.343, 9.862], [5.599, 0.946, 5.974], [9.341, 0.075, 5.651], [0.442, 9.232, 12.357], [7.541, 5.536, 7.33], [2.897, 3.779, 6.213], [4.047, 0.571, 10.49], [0.413, 10.182, 5.389], [8.28, 0.438, 8.589], [7.914, 7.312, 13.934], [4.138, 5.215, 8.052], [7.196, 8.347, 5.778], [0.281, 3.028, 10.663], [5.487, 7.715, 13.147], [0.668, 8.247, 9.905], [2.681, 10.734, 13.696], [1.646, 9.331, 9.241], [6.646, 3.356, 13.275], [1.435, 9.415, 7.629], [3.192, 10.084, 5.741], [8.231, 4.339, 5.089], [1.347, 10.522, 14.62], [5.116, 2.912, 7.515], [6.744, 0.899, 8.304], [8.181, 6.33, 9.602], [7.1, 5.345, 5.771], [7.702, 2.66, 6.816], [7.386, 6.855, 8.274], [3.175, 8.818, 9.694], [7.171, 6.848, 5.09], [1.575, 3.63, 9.996], [4.994, 5.741, 9.324], [2.588, 1.162, 10.832], [8.358, 3.817, 10.764], [4.455, 9.848, 9.54], [6.613, 6.543, 13.305], [7.062, 9.941, 10.844], [1.708, 10.411, 6.373], [7.702, 8.119, 7.307], [9.097, 1.572, 5.0], [5.308, 0.89, 15.148], [3.145, 2.669, 18.036], [4.488, 10.1, 7.97], [6.295, 1.896, 7.113], [2.208, 7.277, 11.849], [2.123, 1.046, 12.372], [5.653, 8.899, 5.796], [4.717, 10.113, 6.361], [10.487, 3.394, 6.303], [1.798, 5.115, 10.538], [2.825, 5.784, 11.566], [4.132, 6.259, 10.621], [4.658, 6.405, 22.679], [1.234, 6.424, 19.036], [5.114, 6.394, 16.983], [6.097, 9.908, 21.152], [7.416, 3.816, 15.007], [3.405, 10.259, 18.497], [5.363, 9.609, 15.398], [5.036, 9.608, 17.578], [0.118, 6.884, 17.42], [1.405, 8.4, 16.96], [6.218, 3.133, 18.865], [6.391, 6.328, 18.934], [2.216, 6.407, 22.628], [0.846, 2.908, 21.147], [9.909, 9.907, 22.679], [4.982, 1.158, 20.861], [1.1, 5.753, 13.851], [2.427, 4.978, 15.125], [9.066, 9.934, 14.7], [10.231, 8.158, 20.864], [4.943, 3.066, 17.23], [4.983, 8.156, 20.865], [3.712, 6.585, 15.475], [10.232, 4.658, 20.863], [7.285, 9.295, 14.166], [2.216, 2.908, 22.62], [4.774, 0.981, 16.766], [8.762, 4.656, 22.256], [6.1, 2.907, 21.157], [7.599, 4.632, 18.549], [9.909, 6.407, 22.678], [7.691, 8.035, 18.518], [6.168, 2.322, 15.63], [4.982, 4.656, 20.864], [2.258, 1.155, 20.665], [6.111, 5.496, 14.408], [0.848, 6.408, 21.153], [2.216, 9.911, 22.625], [3.51, 4.655, 22.253], [7.467, 2.91, 22.635], [7.51, 4.653, 20.672], [6.512, 4.695, 16.781], [2.204, 4.515, 18.587], [0.061, 9.615, 16.129], [7.51, 1.163, 20.672], [0.903, 2.972, 18.988], [7.509, 8.157, 20.671], [4.657, 9.906, 22.676], [3.51, 1.156, 22.25], [9.039, 3.775, 17.29], [6.096, 6.406, 21.154], [1.331, 5.29, 16.836], [3.511, 8.156, 22.254], [7.467, 9.911, 22.625], [6.438, 9.671, 18.934], [2.26, 4.659, 20.666], [0.922, 9.924, 19.111], [8.762, 8.157, 22.255], [9.91, 2.906, 22.676], [10.231, 1.157, 20.861], [10.188, 7.472, 15.38], [9.03, 4.903, 14.389], [4.658, 2.905, 22.679], [4.088, 7.846, 17.859], [0.329, 1.006, 16.992], [1.895, 1.068, 18.628], [7.467, 6.408, 22.627], [6.438, 0.597, 13.92], [8.904, 6.301, 18.354], [2.26, 8.157, 20.67], [0.847, 9.907, 21.151], [8.763, 1.157, 22.255], [4.048, 4.975, 17.936], [9.309, 8.738, 17.514], [4.142, 8.217, 14.556], [7.069, 5.885, 11.914], [9.879, 6.428, 13.851], [1.134, 3.289, 15.295], [10.223, 0.287, 13.157], [4.013, 3.816, 15.407], [8.956, 2.282, 15.018], [9.169, 1.609, 12.091], [6.547, 7.923, 16.85], [10.212, 2.684, 16.271], [3.361, 9.35, 13.215], [4.121, 8.262, 11.716], [3.882, 1.156, 14.326], [4.867, 4.024, 13.635], [3.383, 4.981, 12.834], [2.399, 8.501, 18.726], [7.234, 1.73, 12.559]]}, "run_times": ["melt and quench of 2 cells with the learned potential PET-MAD, 64 runs (163 atoms): 2,509 to 5,820 s each on 4 vCPUs (AMD EPYC, Intel Xeon).", "r²SCAN relaxation, 128 runs (163 atoms): 96 to 949 s each on 16 vCPUs (AMD EPYC, Intel Xeon).", "HSE06 single point, 4 runs (163 atoms): 372 to 1,101 s each on 16 vCPUs (AMD EPYC, Intel Xeon)."]}